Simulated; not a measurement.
{"formula": "BaTaO3", "space_group": "Pm-3m", "property": "relaxed structure and formation energy", "method": {"name": "r²SCAN", "program": "dft", "known_error": "On oxides and halides in our tests, it missed measured formation enthalpies by 0.07 eV per atom and volumes by 1% on average. Its competing phases and elements may have used any of our builds. Put on one zero, their energies agreed within 0.13 meV per atom in nine of ten, but about one magnetic run in fifty ended in another state."}, "notes": ["A learned potential took the relaxation's first steps, and DFT finished it. No distortion of lower symmetry was looked for, except any that an order of spins or orbitals brings, so the crystal may be unstable against one.", "The values with spin–orbit coupling rest on a further run, with no atom moved. All the others leave it out.", "The hull is built from a list of measured and predicted phases of these elements, in the same method. Most of those were relaxed by a learned potential and then loosely by DFT, which in a few left the potential's cell as it was.", "In our tests the cohesive energies of 22 transition metals missed by 0.4 eV per atom on average, and a compound carries its elements' errors in proportion.", "The states at the Fermi level are averaged over about 0.1 eV.", "The formation energy is relative to bcc Ba, bcc Ta and O₂ molecules.", "Our list of phases has no other structure of this formula, so none was compared.", "The relaxed crystal is itself among the listed phases, one from the Materials Project."], "structure": {"cell": {"a": 4.092}, "sites": [["Ba", "1a", 0, 0, 0], ["Ta", "1b", 0.5, 0.5, 0.5], ["O", "3c", 0, 0.5, 0.5]], "relaxed_in": "r²SCAN", "before_relaxation": {"source": "a calculated one from the Materials Project", "space_group": "Pm-3m", "cell": {"a": 4.131}, "sites": [["Ba", "1a", 0, 0, 0], ["Ta", "1b", 0.5, 0.5, 0.5], ["O", "3c", 0, 0.5, 0.5]]}}, "values": {"formation_energy_eV_per_atom": -3.143, "energy_above_hull_meV_per_atom": 40, "cohesive_energy_eV_per_atom": 6.85, "band_gap_eV": 0.0, "states_at_fermi_level_per_eV_per_atom": 0.23, "unenhanced_sommerfeld_coefficient_mJ_per_K2_per_mol_of_atoms": 0.55, "density_g_per_cm3": 8.88, "volume_Å3_per_atom": 13.7, "magnetic_order": "none", "formation_energy_with_spin_orbit_eV_per_atom": -3.143, "band_gap_with_spin_orbit_eV": 0.0, "states_at_fermi_level_with_spin_orbit_per_eV_per_atom": 0.23, "dimensions_of_bonding": 3, "is_polar": false, "nearest_neighbours_Å": {"Ta–O": 2.05, "Ba–O": 2.89}, "neighbours": {"Ba": "12 O at 2.89 Å [BaO₁₂ cuboctahedron]", "Ta": "6 O at 2.05 Å [TaO₆ octahedron]", "O": "2 Ta at 2.05 Å (180° apart) and 4 Ba at 2.89 Å"}, "shortest_distances_of_other_pairs_Å": {"Ba–Ta": 3.54}, "lowest_mixture_of_other_formulas": [{"formula": "Ba5Ta4O15", "space_group": "P-3m1", "share_of_atoms": 0.96, "formation_energy_eV_per_atom": -3.315, "structure_is_from": "the Materials Project"}, {"formula": "Ta", "space_group": "P-42_1m", "share_of_atoms": 0.04, "formation_energy_eV_per_atom": -0.01, "lies_below_the_elements_reference": true, "structure_is_from": "the Materials Project"}], "energy_above_that_mixture_meV_per_atom": 40}, "notes_on_the_results": {"notes": ["Through its 12 O, Ba shares faces with 6 Ba and 8 Ta, and corners with 12 Ba. Through its 6 O, Ta shares faces with 8 Ba, and corners with 6 Ta (Ta–O–Ta 180°).", "No lower state came from starting with parallel or opposed spins."]}, "run_times": {"relaxation_and_ground_state": ["r²SCAN single point, 9 runs: from 4 s (5 atoms, 256 k-points, spin-polarised, light settings) to 9 s (10 atoms, 128 k-points, spin-polarised, light settings) on 4 vCPUs (AMD EPYC), summing to 49 s.", "r²SCAN relaxation (5 atoms, 9×9×9 k-mesh, 4 steps): 8 s on 4 vCPUs (AMD EPYC).", "r²SCAN single point with band energies (5 atoms, 686 k-points, bands at 140 k-points): 7 s on 4 vCPUs (AMD EPYC).", "r²SCAN single point with density of states (5 atoms, 256 k-points, 2,048-point k-mesh for the density of states): 6 s on 4 vCPUs (AMD EPYC).", "r²SCAN+SOC single point with density of states (5 atoms, 256 k-points, 2,048-point k-mesh for the density of states): 13 s on 4 vCPUs (AMD EPYC).", "Together these used 5.5 vCPU-minutes."]}}